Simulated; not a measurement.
{"formula": "Cs2ZnTe2", "space_group": "Ibam", "property": "Bader charges", "method": {"name": "r²SCAN+rVV10, with Bader's analysis of the density", "program": "our DFT code", "known_error": "In our tests on over 100 crystals, our DFT code's and VASP's mean charges of an element differed by 0.01 e in the median, and by about 0.3 e at most, in perchlorates, where our DFT code's match a calculation with all the electrons."}, "notes": ["A Bader charge is not an oxidation state: in a salt it's usually smaller, and in an alloy it also counts how the atoms share the space.", "Our own script averages the atoms' charges, and gives any maximum of the density on a bond between two like atoms of a non-metal or metalloid to those atoms.", "The values leave out spin–orbit coupling.", "The remaining notes are on the crystal's structure and ground state.", "The gap in r²SCAN+rVV10 is typically 20 to 30% too narrow, by our tests.", "With spin–orbit coupling a gap in r²SCAN+rVV10 is usually too narrow, so it needn't be nearer the real one than the gap without."], "values": {"mean_charges_e": {"Cs": 0.76, "Zn": 0.56, "Te": -1.04}, "mean_basin_volumes_Å3": {"Cs": 42.0, "Zn": 16.0, "Te": 53.2}}, "structure": {"cell": {"a": 7.78, "b": 15.141, "c": 7.114}, "sites": [["Cs", "8j", 0.1755, 0.3558, 0], ["Zn", "4a", 0, 0, 0.25], ["Te", "8j", 0.1779, 0.0983, 0]], "relaxed_in": "r²SCAN+rVV10", "starting_structure": "a calculated one, made by putting other elements into a structure from the Materials Project or the Crystallography Open Database and relaxing it with the learned potential PET-OMat"}, "ground_state": {"method": "r²SCAN+rVV10", "program": "our DFT code", "energy_above_hull_meV_per_atom": 0, "magnetic_order": "none"}, "run_times": {"this_property": ["Our DFT code, r²SCAN+rVV10 single point with Bader charges (10 atoms, 96 k-points): 62 s on 4 vCPUs (Intel Xeon)."]}}